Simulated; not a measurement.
{"formula": "Rb3MnCl5", "space_group": "I4/mcm", "property": "lattice thermal conductivity", "of": {"temperature_K": 300}, "method": {"name": "the phonons' Boltzmann equation with three-phonon, four-phonon and isotope scattering but none by spins, and wave-like tunnelling between branches, on forces from r²SCAN+U+rVV10", "program": "The DFT code, phono3py 4.13 and FourPhonon 1.3, with our own scripts for the force constants", "known_error": "In our tests near 300 K, some in PBEsol, crystals that were too anharmonic for this method or had imaginary modes came out at 0.3 to 4 times the measured value."}, "notes": ["The crystal is taken as perfectly ordered, and any mixing of its elements on one kind of site, as in a solid solution, would usually lower the conductivity, and greatly if their masses differ widely.", "The forces are those of the antiferromagnetic state that was calculated, at 0 K. Heat that the spins carry is left out, and so is their scattering of phonons. That scattering would lower the lattice's part, above all where the spins are disordered. In our test at 300 K, MnF₂, MnO and MnTe, and NiO and Fe₂O₃ with a U, came out at 0.7 to 1.4 times their measured conductivities, but Cr₂O₃ at 3.4 times.", "An element's sites are numbered in the order in which the structure lists them.", "Wavevectors q are in the reciprocal axes of the conventional cell.", "The remaining notes are on the crystal's structure and ground state.", "In our tests on five chlorides and bromides, the gap in r²SCAN with a U was up to 1.5 eV too narrow.", "r²SCAN+U+rVV10 can choose the wrong magnetic order, or give one to a crystal that really has none."], "caution": "Some of these results are doubtful; see the notes after them.", "structure": {"cell": {"a": 8.614, "c": 14.517}, "sites": [["Rb", "4a", 0, 0, 0.25], ["Rb", "8h", 0.1569, 0.6569, 0], ["Mn", "4b", 0, 0.5, 0.25], ["Cl", "4c", 0, 0, 0], ["Cl", "16l", 0.1521, 0.6521, 0.3493]], "relaxed_in": "r²SCAN+U+rVV10 (U = 1.7 eV on Mn)", "starting_structure": "a calculated one from the Alexandria database"}, "values": {"conductivity_W_per_m_K": null}, "ground_state": {"method": "r²SCAN+U+rVV10", "program": "dft", "energy_above_hull_meV_per_atom": 19, "magnetic_order": "antiferromagnetic"}, "notes_on_the_results": {"notes": ["The conductivity isn't settled, since at 300 K the calculated widths of its phonons are on average 18.4% of their frequencies, counting none as over 100%, and we trust this perturbation theory only up to 8%. Without four-phonon scattering, whose calculated rates are unsure once they are so high, the mean width would be 9.9%. The fitted force constants give no imaginary phonon.", "The solution itself came to 0.34 W/(m K), as a mean over directions. That and the figures below may be far off, and count as no values. In our tests, crystals that were too anharmonic mostly came out at 0.4 to 0.9 times their measured conductivities, but CuI at 4 times. The force constants were fitted to the forces in 66 randomly displaced supercells, with Born charges found by perturbation theory with PBEsol+U, on the crystal as relaxed in that, with a U of 3.9 eV on Mn.", "By direction, the solution came to 0.33 W/(m K) in the plane of a and b, and 0.36 along c.", "The heat capacity is 1.33 MJ/(m³ K). In displacements as large as classical thermal motion's, the cubic forces are 30% of the harmonic ones. The strongest bonds set that figure, which says little of a loosely held atom. Over all the modes, most of which carry little heat, the phonons' widths are on average 18.4% of their frequencies, and would be 9.9% without four-phonon scattering. Four-phonon collisions make 32% of the scattering of those that carry the heat.", "Half of the heat is carried by phonons below 24 cm⁻¹, and nine tenths below 102, in a spectrum that reaches 336 and whose widest gap runs from 159 to 280. Half is carried by free paths of over 3.4 nm, in modes that hold 0.49% of the heat capacity. Half is carried by phonons that are faster than 1.8 km/s, and half by those that live longer than 1.7 ps. These medians follow whichever modes still carry the heat, so more scattering can raise them.", "By frequency, in steps of 20 cm⁻¹ from zero, the shares of the heat are 39, 25, 11, 7, 7, 4, 2 and 1%, with 4% above 160. By branch, counted from the lowest at each wavevector, the first 6 carry 22, 20, 21, 2, 2 and 3%, and the other 48 together 30%.", "These are the 8 modes with the largest shares of the heat on this mesh of 490 wavevectors, each with its number of equivalent wavevectors, its frequency, speed and lifetime, and their joint share: branch 3 at q = (1/7, 0, 0), ×4, 16 cm⁻¹, 2.9 km/s, 8.6 ps, 6.3%; branch 1 at q = (1/7, 0, 0), ×4, 10 cm⁻¹, 1.9 km/s, 17 ps, 5.1%; branch 2 at q = (1/7, 0, 0), ×4, 12 cm⁻¹, 2.1 km/s, 10 ps, 4.1%; branch 2 at q = (1/7, 0, 1/5), ×8, 14 cm⁻¹, 2.0 km/s, 7.7 ps, 4.1%; branch 3 at q = (1/7, 0, 1/5), ×8, 24 cm⁻¹, 3.2 km/s, 2.8 ps, 3.9%; branch 3 at q = (1/7, 1/7, 0), ×4, 24 cm⁻¹, 2.9 km/s, 4.8 ps, 3.0%; branch 1 at q = (1/7, 1/7, 1/5), ×8, 15 cm⁻¹, 1.8 km/s, 6.4 ps, 2.7%; branch 3 at q = (0, 0, 1/5), ×2, 14 cm⁻¹, 3.0 km/s, 8.5 ps, 2.6%. The modes nearest Γ also stand for the longer waves that the mesh misses, so their shares, and those of the lowest frequencies, depend on the mesh. The four-phonon rates are sampled at random, so the lifetime and share of a mode that is scattered mostly that way can be far off.", "It would be 33% higher without four-phonon scattering, the same with one isotope of each element, and the same by relaxation times. Tunnelling between modes gives 58% of it, or 0.20 W/(m K), which is left out of the shares of the heat above. Our own correction for the longest sound waves, which phono3py's mesh samples poorly, gives 7% of the conductivity. In grains of 100 nm, whose walls scatter every phonon, it is 0.33 W/(m K), or 97% as much. That includes 0.20 W/(m K) of tunnelling, which was calculated again with the walls' scattering added to the modes' widths. Of the heat in those grains, tunnelling aside, half is carried below 28 cm⁻¹ and nine tenths below 106, and the lowest three branches carry 59%. With tunnelling, the conductivity within such a grain is 0.32 W/(m K) along a, 0.32 along b and 0.34 along c. Tunnelling isn't calculated again for the mean values without four-phonon scattering and with one isotope of each element, but is held at 0.20 W/(m K).", "By the fitted force constants, the lowest optical mode at Γ is 38 cm⁻¹, with 41% of its kinetic energy on Rb (37% on Rb2), 31% on Cl (31% on Cl2) and 27% on Mn; and the lowest mode of the waves that double the cell, at the zone-boundary point q = (0, 0, 1), is 15 cm⁻¹, with 75% of its kinetic energy on Cl (39% on Cl1 and 36% on Cl2) and 25% on Rb (25% on Rb1). Under 40 cm⁻¹ the fit can be off by tens of cm⁻¹, and can hide a weak instability. A mode can be low because its atoms are heavy, so these shares needn't show which atom is held most loosely.", "At 300 K its phonons are strongly damped. Heat then also shifts their frequencies, which is left out, and can change the value by a third or more.", "In its harmonic spectrum, by frozen waves, a mode at Γ or on the zone's boundary is too soft, beside the calculation's noise, to be sure of its frequency or that it's real."]}, "run_times": {"this_property": ["Drawing of randomly displaced supercells: 2 s on 4 vCPUs (Intel Xeon).", "r²SCAN+U+rVV10 single point, 70 runs (spin-polarised): from 13 s (54 atoms, 2 k-points) to 2.5 min (90 atoms, 4 k-points) on 16 vCPUs (Intel Xeon), summing to 51 min.", "PBEsol+U single point, 2 runs (18 atoms, spin-polarised): 24 s (16 k-points) and 51 s (75 k-points) on 4 vCPUs (Intel Xeon).", "PBEsol+U relaxation (18 atoms, 16 k-points, spin-polarised, 5 steps): 37 s on 4 vCPUs (Intel Xeon).", "PBEsol+U single point with band energies, 2 runs (18 atoms, 75 k-points, spin-polarised): 33 s (bands at 22 k-points) and 48 s (bands at 37 k-points) on 16 vCPUs (Intel Xeon).", "PBEsol+U DFPT permittivity and Born charges with their ground state (18 atoms, 16 k-points, further k-points of its own for the field's response, spin-polarised): 31 s on 16 vCPUs (Intel Xeon).", "phono3py and FourPhonon, phonon Boltzmann transport with three-phonon scattering and randomly sampled four-phonon processes, after a fit of force constants to given forces (18 atoms, 490 three-phonon q-points): 3.9 min on 16 vCPUs (AMD EPYC).", "Together these used 15 vCPU-hours."]}}